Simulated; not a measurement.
{"formula": "Zr2Rh3Al", "space_group": "P6_3/mmc", "property": "relaxed structure and formation energy", "method": {"name": "r²SCAN", "program": "dft", "known_error": "On alloys and other crystals with few anions or none in our tests, it missed measured formation enthalpies by 0.05 eV per atom and volumes by 1.5% on average. Its competing phases and elements may have used any of our builds. Put on one zero, their energies agreed within 0.13 meV per atom in nine of ten, but about one magnetic run in fifty ended in another state."}, "notes": ["A learned potential took the relaxation's first steps, and DFT finished it. No distortion of lower symmetry was looked for, except any that an order of spins or orbitals brings, so the crystal may be unstable against one.", "The hull is built from a list of measured and predicted phases of these elements, in the same method. Most of those were relaxed by a learned potential and then loosely by DFT, which in a few left the potential's cell as it was.", "In our tests the cohesive energies of 22 transition metals missed by 0.4 eV per atom on average, and a compound carries its elements' errors in proportion.", "The states at the Fermi level are averaged over about 0.1 eV.", "The formation energy is relative to ω-Zr (lower in r²SCAN than its usual form), fcc Rh and fcc Al.", "Our list of phases has no other structure of this formula, so none was compared."], "structure": {"cell": {"a": 5.393, "c": 7.761}, "sites": [["Zr", "4f", "1/3", "2/3", 0.0585], ["Rh", "6h", 0.83, 0.66, 0.25], ["Al", "2a", 0, 0, 0]], "relaxed_in": "r²SCAN", "before_relaxation": {"source": "a calculated one from the Open Quantum Materials Database", "space_group": "P6_3/mmc", "cell": {"a": 5.423, "c": 7.843}, "sites": [["Zr", "4f", "1/3", "2/3", 0.0587], ["Rh", "6h", 0.83, 0.66, 0.25], ["Al", "2a", 0, 0, 0]]}}, "values": {"formation_energy_eV_per_atom": -0.901, "energy_above_hull_meV_per_atom": 85, "cohesive_energy_eV_per_atom": 6.12, "band_gap_eV": 0.0, "states_at_fermi_level_per_eV_per_atom": 0.66, "unenhanced_sommerfeld_coefficient_mJ_per_K2_per_mol_of_atoms": 1.55, "density_g_per_cm3": 8.8, "volume_Å3_per_atom": 16.29, "magnetic_order": "none", "dimensions_of_bonding": 3, "is_polar": false, "nearest_neighbours_Å": {"Rh–Al": 2.51, "Zr–Rh": 2.84}, "neighbours": {"Zr": "9 Rh (3 at 2.84 and 6 at 3.08 Å), 4 Zr (1 at 2.97 and 3 at 3.24 Å) and 3 Al at 3.15 Å", "Rh": "2 Al at 2.51 Å, 4 Rh (2 at 2.64 and 2 at 2.75 Å) and 6 Zr (2 at 2.84 and 4 at 3.08 Å) [icosahedron]", "Al": "6 Rh at 2.51 Å and 6 Zr at 3.15 Å [icosahedron]"}, "shortest_distances_of_other_pairs_Å": {"Al–Al": 3.88}, "lowest_mixture_of_other_formulas": [{"formula": "Rh2ZrAl", "space_group": "I4/mmm", "share_of_atoms": 0.667, "formation_energy_eV_per_atom": -1.044, "structure_is_from": "OQMD"}, {"formula": "ZrRh", "space_group": "Pnma", "share_of_atoms": 0.333, "formation_energy_eV_per_atom": -0.871, "structure_is_from": "the Materials Project"}], "energy_above_that_mixture_meV_per_atom": 85}, "notes_on_the_results": {"notes": ["No lower state came from starting with parallel or opposed spins."]}, "run_times": {"relaxation_and_ground_state": ["The learned potential PET-MAD, first guess at the structure, which DFT may not use (12 atoms): 20 s on 4 vCPUs (AMD EPYC).", "r²SCAN single point, 10 runs (12 atoms): from 13 s (245 k-points, light settings) to 34 s (245 k-points, spin-polarised, light settings) on 4 vCPUs (Intel Xeon), summing to 4.0 min.", "r²SCAN single point, 2 runs (24 atoms, 120 k-points, spin-polarised, light settings): 15 to 16 s each on 16 vCPUs (AMD EPYC).", "r²SCAN relaxation (12 atoms, 245 k-points, 5 steps): 15 s on 16 vCPUs (Intel Xeon).", "r²SCAN single point with band energies (12 atoms, 320 k-points, bands at 109 k-points): 9 s on 16 vCPUs (AMD EPYC).", "Together these used 32 vCPU-minutes."]}}